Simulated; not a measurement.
{"formula": "Mg6Ir", "space_group": "Cmcm", "property": "electric field gradients and quadrupole couplings", "method": {"name": "r²SCAN", "program": "dft", "known_error": "These runs use's own PAW data, which differ from the ground state's."}, "notes": ["The gradients are for atoms at rest. Vzz is the tensor's principal value of largest size. A coupling is the size of eQVzz/h, for the isotope's tabulated quadrupole moment Q (Stone, IAEA, INDC(NDS)-0833, 2021). A site's number counts its element's sites in the structure's order.", "Spin–orbit coupling is left out, which can move the gradients at and beside Ir. In our tests it moved some heavy elements' by next to nothing, and Bi's in Bi₂Se₃ by over half."], "caution": "Some of these results are doubtful; see the notes after them.", "values": {"sites": {"Mg1": {"Vzz_1e21_V_per_m2": -1.72, "asymmetry": 0.85, "isotope": "25Mg", "quadrupole_coupling_size_MHz": 8.29, "highest_NQR_line_MHz": 2.25}, "Mg2": {"Vzz_1e21_V_per_m2": -2.83, "asymmetry": 0.23, "isotope": "25Mg", "quadrupole_coupling_size_MHz": 13.6, "highest_NQR_line_MHz": 4.04}, "Mg3": {"Vzz_1e21_V_per_m2": -2.52, "asymmetry": 0.16, "isotope": "25Mg", "quadrupole_coupling_size_MHz": 12.1, "highest_NQR_line_MHz": 3.62}, "Ir": {"Vzz_1e21_V_per_m2": 6.01, "asymmetry": 0.63, "Vzz_axis": "along c", "isotope": "191Ir", "quadrupole_coupling_size_MHz": 119, "highest_NQR_line_MHz": 63.1}}}, "structure": {"cell": {"a": 8.399, "b": 7.372, "c": 9.133}, "sites": [["Mg", "8e", 0.1717, 0, 0], ["Mg", "8f", 0, 0.3333, 0.0862], ["Mg", "8g", 0.1852, 0.7131, 0.25], ["Ir", "4c", 0, 0.0318, 0.25]], "relaxed_in": "r²SCAN", "starting_structure": "a calculated one from the Alexandria database"}, "ground_state": {"method": "r²SCAN", "program": "dft", "energy_above_hull_meV_per_atom": 42, "magnetic_order": "none"}, "notes_on_the_results": {"notes": ["At Ir, a coarser mesh of k-points changes the gradient by 10%.", "By Löwdin's projections in the DFT code, Ir's d orbitals hold 8.85 electrons, and dxy + dx²−y² − (dxz + dyz)/2 − dz² is −0.03, with z along the axis of Vzz. These counts move charge from anions to cations, so they compare only between sites with like neighbours, and to about 0.03 electron. A positive imbalance makes Vzz more positive, but uneven p orbitals, which aren't counted, often outweigh it.", "The gradient at Ir is less sure than the known error says.", "At Mg1, Mg2 and Mg3, a coarser mesh of k-points may change the gradient by up to a quarter, or by 0.04 × 10²¹ V/m² where it is small.", "Where the asymmetry is near 1, Vzz's sign and axis say little."]}, "run_times": {"this_property": ["r²SCAN single point with electric field gradients (14 atoms, 648 k-points): 51 s on 4 vCPUs (Intel Xeon).", "r²SCAN single point with electric field gradients on a coarser k-mesh as a check (14 atoms, 360 k-points): 73 s on 4 vCPUs (Intel Xeon).", "r²SCAN single point (14 atoms, 360 k-points): 14 s on 16 vCPUs (AMD EPYC).", "Together these used 12 vCPU-minutes."]}}